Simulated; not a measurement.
{"formula": "Fe3C", "space_group": "P6_322", "property": "relaxed structure and formation energy", "method": {"name": "r²SCAN", "program": "dft", "known_error": "On magnetic metals in our tests, it missed measured formation enthalpies by 0.08 eV per atom and volumes by 2% on average. Its competing phases and elements may have used one too. Put on one zero, their energies agreed within 0.13 meV per atom in nine of ten, but about one magnetic run in fifty ended in another state."}, "notes": ["A learned potential took the relaxation's first steps, and DFT finished it. No distortion of lower symmetry was looked for, except any that an order of spins or orbitals brings, so the crystal may be unstable against one.", "The hull is built from a list of measured and predicted phases of these elements, in the same method. Most of those were relaxed by a learned potential and then loosely by DFT, which in a few left the potential's cell as it was.", "In our tests the cohesive energies of 22 transition metals missed by 0.4 eV per atom on average, and a compound carries its elements' errors in proportion.", "The states at the Fermi level are averaged over about 0.1 eV.", "r²SCAN puts the magnetic metals Cr, Fe and Co too low in energy beside many of their compounds, so one that has been made can seem unstable, most of all where that element is among its competing phases. In our tests, the formation energies of CoSb, Co₂P, Zr₂Co, HfCo₂, FeGe, FeSi and Cr₃Si lay about 0.1 to 0.2 eV per atom above measured ones, but those of Pt's alloys with Cr or Fe (CrPt₃, FePt, FePt₃ and Fe₃Pt) lay about as far below.", "r²SCAN can give a metal moments that are too large, or that the real one lacks, and can choose the wrong order."], "structure": {"cell": {"a": 4.664, "c": 4.32}, "sites": [["Fe", "6g", 0.3165, 0, 0], ["C", "2c", "1/3", "2/3", 0.25]], "relaxed_in": "r²SCAN", "before_relaxation": {"source": "a calculated one from the Materials Project", "space_group": "P6_322", "cell": {"a": 4.662, "c": 4.318}, "sites": [["Fe", "6g", 0.3162, 0, 0], ["C", "2c", "1/3", "2/3", 0.25]]}}, "values": {"formation_energy_eV_per_atom": 0.149, "energy_above_hull_meV_per_atom": 149, "cohesive_energy_eV_per_atom": 5.25, "band_gap_eV": 0.0, "states_at_fermi_level_per_eV_per_atom": 0.57, "unenhanced_sommerfeld_coefficient_mJ_per_K2_per_mol_of_atoms": 1.34, "density_g_per_cm3": 7.33, "volume_Å3_per_atom": 10.17, "magnetic_order": "ferromagnetic", "kind_of_order_is_decided_in_this_method": true, "net_moment_μB_per_formula_unit": 6.98, "dimensions_of_bonding": 3, "is_polar": false, "nearest_neighbours_Å": {"Fe–C": 1.93}, "neighbours": {"Fe": "2 C at 1.93 Å (127° apart) and 12 Fe (2 at 2.56, 4 at 2.62 and 6 at 2.76 Å)", "C": "6 Fe at 1.93 Å [CFe₆ octahedron, angles 86 to 92°]"}, "lowest_mixture_of_other_formulas": [{"formula": "Fe", "share_of_atoms": 0.75}, {"formula": "C", "share_of_atoms": 0.25}], "energy_above_that_mixture_meV_per_atom": 149}, "measured": ["Measured on Fe3C (Pnma): Sommerfeld coefficient 1.56 mJ/(K²·mol of atoms).", "Measured on Fe3C (Pnma): band gap 0 eV (a metal, no gap).", "Measured on Fe3C (cohenite (cementite), Pnma): density 7.68 g/cm³ (calculated from cell, X-ray).", "Measured on Fe3C (cementite, Pnma): density 7.7 g/cm³ (300 K, powder X-ray diffraction).", "Measured on Fe3C (cohenite, Pnma): density 7.68 g/cm³ (300 K).", "Measured on Fe3C (orthorhombic, Pnma): formation enthalpy 24 kJ/mol, or 0.0622 eV/atom.", "Measured on Fe3C (α, Pnma): formation enthalpy 25.12 kJ/mol (298 K).", "Measured on Fe3C (Pnma): formation enthalpy 25.1 kJ/mol, or 0.065 eV/atom (298 K).", "Measured on Fe3C (cementite, Pnma): saturation moment per atom 1.2 μB (291 K, average per Fe atom at 18 C).", "Measured on Fe3C (Pnma): volume 9.66 Å³/atom (60 K, diffraction).", "Measured on Fe3C (Pnma): volume 9.70 Å³/atom (300 K, diffraction).", "Measured on Fe3C (Pnma): volume 9.66 Å³/atom (40 K, diffraction)."], "notes_on_the_results": {"notes": ["The formation energy is relative to ferromagnetic bcc Fe and graphite.", "Another structure of this formula, a measured one (COD 1008725) in space group Pnma, lies 8 meV per atom above the crystal.", "The relaxed crystal is itself among the listed phases, one from the Materials Project, and the Materials Project or the COD lists a sample in its space group."]}, "run_times": {"relaxation_and_ground_state": ["r²SCAN single point, 12 runs (8 atoms): from 8 s (900 k-points, spin-polarised, light settings) to 28 s (1,452 k-points, spin-polarised) on 4 vCPUs (AMD EPYC), summing to 3.0 min.", "r²SCAN single point, 10 runs (spin-polarised): from 10 s (16 atoms, 405 k-points, light settings) to 44 s (16 atoms, 648 k-points) on 16 vCPUs (AMD EPYC), summing to 2.8 min.", "r²SCAN relaxation, 4 runs (spin-polarised): from 11 s (8 atoms, 576 k-points, 7 steps) to 29 s (16 atoms, 320 k-points, 11 steps) on 16 vCPUs (AMD EPYC), summing to 92 s.", "r²SCAN single point with band energies (8 atoms, 1,296 k-points, bands at 210 k-points, spin-polarised): 16 s on 16 vCPUs (AMD EPYC).", "Together these used 85 vCPU-minutes."]}}